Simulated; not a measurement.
{"formula": "Cu2MnAl", "space_group": "Fm-3m", "property": "relaxed structure and ground state", "method": {"name": "r²SCAN+D3", "program": "dft", "in_general": "The crystal is relaxed with density functional theory in a plane-wave PAW code, using r²SCAN+D3, with spin. That is r²SCAN, a meta-GGA functional, with the D3(BJ) correction for dispersion forces. DFT starts from a learned potential's guess (PET-MAD or PET-OMat) where that lies near the starting structure, and from the starting structure too where the guess goes far. A few collinear magnetic orders are tried wherever a moment survives, and the relaxation keeps the starting symmetry unless such an order lowers it. All this is at 0 K, for perfectly ordered crystals, without zero-point energy, spin–orbit coupling or a Hubbard U. D3 adds an attraction between pairs of atoms, whose strength goes by their elements and their numbers of neighbours. It is used with Becke–Johnson damping and without its three-body term. D4 has one, but its pair terms differ too, since they depend on charges and have other fitted numbers. In the binding between layers, chains or molecules, that difference outweighed the triples in about half of 38 crystals that we compared. For some elements the pairs' strength can change abruptly with the number of neighbours, which put steps of up to 75 meV per atom in the energies of their measured crystals as we scaled the cells. Such steps turned up with Cr, Mn, Fe, Co, Ni, Ge, Mo, Tc, Ru, Pd, In, Sn, W, Re, Tl and Pb, though seldom with some of them.", "caveats": ["In our tests, without D3, r²SCAN made most magnetic metals' net moments too large, a few by over half. A weak moment can be several times too large, and even a large one may not be real."]}, "notes": ["In our tests, without D3, r²SCAN made most magnetic metals' net moments too large, a few by over half. A weak moment can be several times too large, and even a large one may not be real.", "The dispersion term of r²SCAN+D3 can change abruptly with an atom's number of neighbours. As we scaled measured crystals' cells, this put steps of up to 75 meV per atom in the energies of some with Mn. We didn't check this crystal or its elements' references for such a step. One could make its cell and energy wrong."], "structure": {"cell": {"a": 5.868}, "sites": [["Cu", "8c", 0.25, 0.25, 0.25], ["Mn", "4a", 0, 0, 0], ["Al", "4b", 0.5, 0.5, 0.5]], "relaxed_in": "r²SCAN+D3", "starting_structure": "a measured one from the Crystallography Open Database", "before_relaxation": {"space_group": "Fm-3m", "cell": {"a": 5.95}, "sites": [["Cu", "8c", 0.25, 0.25, 0.25], ["Mn", "4a", 0, 0, 0], ["Al", "4b", 0.5, 0.5, 0.5]]}}, "values": {"volume_Å3_per_atom": 12.63, "density_g_per_cm3": 6.87, "formation_energy_eV_per_atom": -0.222, "band_gap_eV": 0.0, "magnetic_order": "ferromagnetic", "net_spin_moment_μB_per_formula_unit": 3.75, "largest_atomic_spin_moment_μB": 3.69}, "measured": ["Measured at an unlisted temperature: a = 5.950 Å (Wyckoff, The Structure of Crystals, second edition, 1931; COD 5910083). Cells that old were often given in kX units, and so may be 0.2% too short. The relaxed volume is 4.1% smaller."], "notes_on_the_results": {"notes": ["Relaxed Cu₂MnAl: space group Fm-3m, 4 atoms in the primitive cell, 12.63 Å³ per atom, 6.87 g/cm³", "Neighbours: Cu has 4 Mn at 2.54 Å, 4 Al at 2.54 Å and 6 Cu at 2.93 Å. Mn has 8 Cu at 2.54 Å and 6 Al at 2.93 Å. Al has 8 Cu at 2.54 Å and 6 Mn at 2.93 Å.", "Formation energy: −0.222 eV per atom, from fcc Cu (space group Fm-3m), antiferromagnetic δ-Mn (space group Im-3m, not its usual form) and fcc Al (space group Fm-3m).", "Magnetism: ferromagnetic, with a net moment of 3.75 μB per formula unit (μ₀M = 0.866 T). The moments within atomic spheres, whose radii are about 0.4 of each atom's shortest bond and so grow with it, are Cu 0.04, Mn 3.69, Al −0.07 μB.", "This is the lowest state found from five collinear starts. On the structure relaxed from parallel spins, rougher runs with fewer k-points give the states these energies in meV per Mn, by the share of Mn–Mn pairs that are opposed: parallel, 0; 1/3 at 4.15 Å and 1/3 at 5.87 Å, +66; 2/3 at 4.15 Å and none at 5.87 Å, +113; half at 4.15 Å and all at 5.87 Å, +183. With each relaxed and with the full k-points, the best other state of short period lies 102 meV per Mn higher. An order that turns over less often, as with two layers up and two down, or unevenly, as with one spin in four, lies closer to parallel spins, at +53 meV per Mn with the full k-points, but isn't counted as the best other state. The list leaves out further states, from +200 up.", "Band gap (r²SCAN+D3): none, so it is a metal. The density of states at the Fermi level, averaged over about 0.1 eV, is 0.29 per eV per atom. Its spin polarisation is 7%, in favour of the minority spin."]}, "run_times": {"this_calculation": ["r²SCAN+D3 single point, 8 runs (spin-polarised): from 3 s (4 atoms, 6×6×6 k-mesh) to 24 s (8 atoms, 864 k-points) on 4 vCPUs (AMD EPYC), summing to 85 s.", "r²SCAN+D3 single point (16 atoms, 432 k-points, spin-polarised): 10 s on 16 vCPUs (AMD EPYC).", "r²SCAN+D3 relaxation (4 atoms, 9×9×9 k-mesh, spin-polarised, 5 steps): 5 s on 4 vCPUs (AMD EPYC).", "r²SCAN+D3 relaxation, 5 runs (spin-polarised): from 8 s (8 atoms, 392 k-points, 5 steps) to 16 s (16 atoms, 432 k-points, 5 steps) on 16 vCPUs, summing to 59 s.", "r²SCAN+D3 single point with band energies (4 atoms, 16×16×16 k-mesh, bands at 145 k-points, spin-polarised): 7 s on 4 vCPUs (AMD EPYC).", "s-dftd3, D3 dispersion energies at several volumes (4 atoms): 1 s on 4 vCPUs (Intel Xeon).", "Together these used 25 vCPU-minutes."]}}